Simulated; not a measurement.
{"formula": "BaMg2MnSe4", "space_group": "Cmcm", "property": "magnetic ordering temperature, exchange couplings and magnons", "method": {"name": "r²SCAN linear response, with a classical Monte Carlo", "program": "The DFT code and UppASD 6.0.2", "known_error": "On insulators it came within a fifth of the measured ordering temperature for 10 of 16 in our first test, but within a quarter for only 3 of 11 in a second, where it gave 0.5 to 5 times the measured one."}, "notes": ["The spins are turned slightly, with all the electrons free to relax, and the energy is mapped on E = −Σ J e·e over pairs of unit vectors, so a positive J favours parallel spins.", "The response is on a k-mesh of 32 points, with 332 empty bands and a smearing of 0.05 eV.", "The Curie–Weiss temperature is much rougher than an ordering temperature, and can have the wrong sign where couplings compete.", "A coupling's neighbours are the number of such pairs that an atom of its first site has, on average.", "With the same couplings, quantum spins S would have mean-field and Curie–Weiss temperatures (S + 1)/S times as large as these classical ones.", "For Cr, Mn, Fe and Ni, r²SCAN's couplings are about 1.1 to 1.7 times too strong (judging by Alaei et al., arXiv:2504.15764). Classical spins order too low, which partly hides that in the temperature.", "The remaining notes are on the crystal's structure and ground state.", "Without a U, the gap in r²SCAN+rVV10 of a compound with moments on an open d shell can be several times too narrow.", "r²SCAN+rVV10 can choose the wrong magnetic order, or give one to a crystal that really has none."], "caution": "Some of these results are doubtful; see the notes after them.", "values": {"neel_temperature_K": null, "mean_field_temperature_K": 254, "curie_weiss_temperature_K": -299, "model_keeps_the_order": true, "magnon_bandwidth_meV": 29, "mean_spins_with_what_they_induce_μB": {"Mn": 4.89}, "chief_couplings": [{"pair": "Mn–Mn", "distance_Å": 4.09, "neighbours": 2, "spins": "opposed", "J_meV": -32.9}, {"pair": "Mn–Mn", "distance_Å": 7.19, "neighbours": 4, "spins": "half opposed", "J_meV": -0.7}, {"pair": "Mn–Mn", "distance_Å": 7.68, "neighbours": 4, "spins": "half opposed", "J_meV": -2.0}]}, "structure": {"cell": {"a": 4.092, "b": 13.781, "c": 13.846}, "sites": [["Ba", "4c", 0, 0.1216, 0.25], ["Mg", "8f", 0, 0.3746, 0.0499], ["Mn", "4c", 0, 0.8447, 0.25], ["Se", "4a", 0, 0, 0], ["Se", "4c", 0, 0.4431, 0.25], ["Se", "8f", 0, 0.2594, 0.607]], "relaxed_in": "r²SCAN+rVV10", "starting_structure": "a calculated one from the Alexandria database"}, "ground_state": {"method": "r²SCAN+rVV10", "program": "dft", "energy_above_hull_meV_per_atom": 83, "magnetic_order": "antiferromagnetic"}, "notes_on_the_results": {"notes": ["In this calculation it is an insulator.", "All of one atom's couplings add up to: Mn +65.9 meV. In such a sum each counts as positive where it favours this order. The model fades them out between 7 and 14 Å, and each sum is of the faded ones, though the chief couplings are given whole. In the model, parallel spins lie 72 meV per spin above this order, with the structure held.", "This order isn't quite stable in the model, but cooling it in UppASD finds nothing that is lower by a thousandth of its energy.", "In a classical Monte Carlo (UppASD) it orders at 23 K, against 254 K in mean field. Many other orders have almost the same energy, and the order in which the simulated sample began may only be frozen in, so the Monte Carlo's figure is an upper bound.", "The magnons are from linear spin-wave theory without anisotropy, and the long waves depend too much on distant couplings to be settled."]}, "run_times": {"this_property": ["r²SCAN single point (32 atoms, 24 k-points, spin-polarised, light settings): 15 s on 16 vCPUs (AMD EPYC).", "r²SCAN single point with exchange couplings (32 atoms, 32 k-points, spin-polarised): 8.0 min on 32 vCPUs (AMD EPYC).", "UppASD, classical Heisenberg Monte Carlo temperature scan with the model's ground state and spin waves (4 spins and 108 couplings per cell, supercells of some thousands of spins): 34 s on 16 vCPUs (Intel Xeon).", "Together these used 4.5 vCPU-hours."]}}